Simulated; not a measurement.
{"formula": "CsDyMgCl6", "space_group": "P312", "property": "relaxed structure and formation energy", "method": {"name": "r²SCAN+rVV10", "program": "our DFT code"}, "notes": ["A learned potential took the relaxation's first steps, and DFT finished it. No distortion of lower symmetry was looked for, except any that an order of spins or orbitals brings, so the crystal may be unstable against one.", "The hull is built from a list of measured and predicted phases of these elements, in the same method. Most of those were relaxed by a learned potential and then loosely by DFT, which in a few left the potential's cell as it was.", "The formation energy is relative to bcc Cs, hcp Dy (taken without spin, though weak 5d moments would lower that metal by about 20 meV per atom in r²SCAN with 4f frozen), hcp Mg and Cl₂ molecules.", "Our list of phases has no other structure of this formula, so none was compared.", "Dy is calculated as trivalent, with its 4f electrons held in the core, so their moment and levels are left out. Its PAW file is pslibrary's, regenerated with an added f projector that was set by agreement with VASP.", "Holding 4f in the core leaves false steps in formation energy from one lanthanide to the next. The energy above the hull mostly cancels these steps. A frozen 4f shell overstates the lanthanides' contraction. In our r²SCAN tests against measured cells, insulators' volumes were typically 2% too large with Pr or Nd and 1 to 2% too small with Dy to Tm, against 0.5% too large with Y, La or Lu.", "The gap in r²SCAN+rVV10 is usually too narrow, but the 4f levels that are left out, above all Pr's and Tb's, can really lie inside a wide gap, and make the real one narrower still."], "structure": {"cell": {"a": 6.684, "c": 7.653}, "sites": [["Cs", "1a", 0, 0, 0], ["Dy", "1d", "1/3", "2/3", 0.5], ["Mg", "1f", "2/3", "1/3", 0.5], ["Cl", "6l", 0.3801, 0.014, 0.3076]], "relaxed_in": "r²SCAN+rVV10", "before_relaxation": {"source": "a calculated one from the Alexandria database", "space_group": "P312", "cell": {"a": 6.807, "c": 7.809}, "sites": [["Cs", "1a", 0, 0, 0], ["Dy", "1d", "1/3", "2/3", 0.5], ["Mg", "1f", "2/3", "1/3", 0.5], ["Cl", "6l", 0.3854, 0.0126, 0.3093]]}}, "values": {"formation_energy_eV_per_atom": -2.482, "energy_above_hull_meV_per_atom": 43, "band_gap_eV": 5.92, "gap_is_direct": false, "least_direct_gap_eV": 5.94, "density_g_per_cm3": 2.99, "volume_Å3_per_atom": 32.9, "magnetic_order_without_4f_moments": "none", "dimensions_of_bonding": 3, "is_polar": false, "nearest_neighbours_Å": {"Mg–Cl": 2.51, "Dy–Cl": 2.63, "Cs–Cl": 3.43}, "neighbours": {"Cs": "6 Cl at 3.43 Å [CsCl₆ octahedron, angles 78 to 104°]", "Dy": "6 Cl at 2.63 Å [DyCl₆ octahedron, angles 80 to 97°]", "Mg": "6 Cl at 2.51 Å [MgCl₆ octahedron, angles 85 to 97°]", "Cl": "1 Mg at 2.51 Å, 1 Dy at 2.63 Å and 1 Cs at 3.43 Å"}, "shortest_distances_of_other_pairs_Å": {"Dy–Mg": 3.86}, "lowest_mixture_of_other_formulas": [{"formula": "CsDy2Cl7", "space_group": "Pnma", "share_of_atoms": 0.556, "formation_energy_eV_per_atom": -2.7, "structure_is_from": "the Materials Project"}, {"formula": "CsMgCl3", "space_group": "P6_3/mmc", "share_of_atoms": 0.278, "formation_energy_eV_per_atom": -2.352, "structure_is_from": "the Materials Project"}, {"formula": "MgCl2", "space_group": "R-3m", "share_of_atoms": 0.167, "formation_energy_eV_per_atom": -2.229, "structure_is_from": "the Materials Project"}], "energy_above_that_mixture_meV_per_atom": 43}, "notes_on_the_results": {"notes": ["Through its 6 Cl, Dy shares edges with 3 Mg. Through its 6 Cl, Mg shares edges with 3 Dy. That count leaves out Cs.", "No moments survive from a start with parallel spins.", "The band gap is indirect, from L to Γ. The least direct gap lies at Γ."], "on_the_method": {"known_error": "On compounds with a large volume per atom in our tests, it missed measured formation enthalpies by 0.06 eV per atom and volumes by 1.7% on average. Its competing phases and elements may have used any of our builds. Put on one zero, their energies agreed within 0.13 meV per atom in nine of ten, but about one magnetic run in fifty ended in another state."}}, "run_times": {"relaxation_and_ground_state": ["The learned potential PET-OMat, first guess at the structure, which DFT may not use (9 atoms): 7 s on 4 vCPUs (AMD EPYC).", "Our DFT code, r²SCAN+rVV10 single point, 2 runs (9 atoms): 15 s (48 k-points, spin-polarised) and 22 s (150 k-points) on 4 vCPUs (Intel Xeon).", "Our DFT code, r²SCAN+rVV10 relaxation (9 atoms, 48 k-points, 5 steps): 24 s on 4 vCPUs (Intel Xeon).", "Our DFT code, r²SCAN+rVV10 single point with band energies, 2 runs (9 atoms, 48 k-points): 13 s (bands at 34 k-points) and 17 s (bands at 20 k-points) on 4 vCPUs (Intel Xeon).", "Together these used 6.5 vCPU-minutes."]}}